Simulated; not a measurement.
{"formula": "Mn2In2O7", "space_group": "Fd-3m", "property": "refractive index and optical absorption", "method": {"name": "r²SCAN+U by independent particles, moved to HSE06's gap, without excitons, local fields, phonons or spin–orbit coupling", "program": "dft", "known_error": "We have no test on magnets, and in our tests on 54 other crystals with direct gaps over 1.2 eV, it missed the refractive index measured below the gap by 3% on average."}, "notes": ["In a magnet one shift for all transitions is crude, and those within an ion's own shell, which colour many such crystals, are missing.", "Spin–orbit coupling, which is left out, may change the gap and this spectrum.", "The onsets share the error of HSE06's gap. In our tests on 44 magnetic insulators of 3d metals, HSE06 missed the measured gap, mostly an edge of absorption, by 0.7 eV on average, and was usually too wide.", "The remaining notes are on the crystal's structure and ground state.", "In our tests on oxides, the gap in r²SCAN with a U missed measured ones by 0.5 eV on average, and was about as often too wide as too narrow.", "r²SCAN+U can choose the wrong magnetic order, or give one to a crystal that really has none."], "caution": "Some of these results are doubtful; see the notes after them.", "structure": {"origin_choice": 2, "cell": {"a": 9.734}, "sites": [["Mn", "16c", 0, 0, 0], ["In", "16d", 0.5, 0.5, 0.5], ["O", "8b", 0.375, 0.375, 0.375], ["O", "48f", 0.3309, 0.125, 0.125]], "relaxed_in": "r²SCAN+U (U = 1.7 eV on Mn)", "starting_structure": "a calculated one from the Materials Project"}, "values": {"refractive_index_at_long_wavelengths": 2.45, "electronic_permittivity": 6.02, "refractive_index_at_589_nm": 2.61, "abbe_number": 11, "onset_of_direct_absorption_at_1_per_μm_eV": 3.24, "onset_above_band_gap_eV": 0.59, "onset_of_direct_absorption_at_10_per_μm_eV": 3.3, "direct_absorption_at_589_nm_per_μm": 0, "efficiency_of_an_ideal_solar_cell_0.5_μm_thick_by_direct_absorption_percent": 2.2}, "ground_state": {"method": "r²SCAN+U", "program": "dft", "energy_above_hull_meV_per_atom": 0, "magnetic_order": "ferromagnetic"}, "notes_on_the_results": {"notes": ["Every transition is moved up by 0.98 eV, which makes the least direct gap 3.13 eV, as in HSE06. The band gap in HSE06 is 2.65 eV, and without phonons nothing is absorbed between the two.", "The transition across r²SCAN+U's least direct gap, at Γ, is forbidden or nearly so: its Kane energy 2|p|²/m is under 0.01 eV. The first transition at that point whose mean Kane energy is 1 eV or more lies 0.13 eV higher.", "Up to 10 eV, the mean ε₂, smoothed, has a peak of 10 at 5.0 eV.", "Sunlight (AM1.5G) offers 4.5 mA/cm² above the band gap of 2.65 eV, of which a film 500 nm thick on a mirror, with no reflection at its front, absorbs 1.0. With only the radiative loss of a perfect absorber with that gap, a film's efficiency would be 2.2%. That counts only direct absorption. With so indirect a gap a real film also absorbs with a phonon's help, as silicon does, and could be far more efficient."]}, "run_times": {"this_property": ["HSE06 single point with band energies (22 atoms, 3×3×3 k-mesh, bands at 1 k-point, spin-polarised): 35 s on 16 vCPUs (AMD EPYC).", "r²SCAN+U single point with independent-particle optics, 2 runs (22 atoms, 6×6×6 k-mesh, spin-polarised): 29 s (1 k-point for the optics, 50 empty bands) and 9.4 min (76 empty bands) on 4 vCPUs (AMD EPYC).", "Together these used 49 vCPU-minutes."]}}